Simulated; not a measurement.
{"material": "amorphous Lu₀.₇Hf₀.₃O₁.₆₅ on Si", "family": "amorphous insulators on silicon, germanium and other cubic channels", "design": {"channel": "Si", "host": "Lu", "guest": "Hf", "share": 0.3, "nitrogen": 0}, "what": "one periodic stack of amorphous Lu₀.₇Hf₀.₃O₁.₆₅ and Si(001), with two interfaces", "formula": "Hf12Lu28O82Si88", "method": "A stack is periodic, with two abrupt interfaces on Si(001), and has no native oxide, interlayer, hydrogen or fixed charge. The insulator has just enough extra anions to take the electrons of the faces' cut bonds. The insulator was melted and quenched between the faces by the learned potential PET-MAD, with every mass set to 25 u, under restraints that keep the channel whole, its back bonds free of anions, the anions apart and the film unpolarised. Then r²SCAN relaxed it for up to about eight steps at one k-point, with the channel's inner planes held, and lined up the two sides by the potentials at their atoms. The insulator's edges are medians over 6 cells of the glass alone, which PET-MAD quenched and r²SCAN relaxed. They are from PBE0 with 1/ε∞ of exact exchange, in one snapshot of PET-MAD's zero-point and 300 K vibrations. The channel's edges are HSE06's at r²SCAN's lattice, with the valence edge raised as spin–orbit coupling raises r²SCAN's. The code is our DFT code, but for the channel's lattice and spin–orbit shift and the glass's ε∞, which are VASP's.", "check_against_measurements": {"summary": "This method failed its check, against internal photoemission from one group on 12 channels and photoemission from seven groups on silicon. Between channels, a change in the insulator's conduction edge over the channel's valence edge was 0.68 eV off (root mean square), where 0.5 was allowed and predicting no change gives 0.70. A change of insulator was 0.69 eV off for electrons, against 0.64, and 0.87 for holes, against 0.92. Without silica, both were about twice as far off as predicting no change. Against internal photoemission, the conduction edges of insulators other than silica lay 0.5 eV too low on silicon, on average, and 0.5 eV too high on germanium. Barriers for holes were 0.7 eV too high on average, and Al₂O₃'s and HfO₂'s on silicon 0.9 to 2.3 eV too high. Nine of the alloy channels weren't compared, SiGe among them. The channel's gap, which the barrier for electrons subtracts, is unchecked, as are the density, the permittivity and the bonds.", "properties": {}}, "caveats": ["The potential feels no long-range field, and it sets where the ions near the interface end up, and so the interface's dipole. Melting eight pairs again in r²SCAN moved their mean barriers by up to 0.7 eV, and the standard errors leave that out.", "A stack has a gap if r²SCAN gives it over 0.3 eV at its one k-point. The others are averaged in, and the mean is unsound if they are the majority.", "By our own rule, a cell is partly crystallised if its cations' strongest Bragg peak is over half a perfect crystal's. Glassy ones have 0.15 to 0.4 of it, and some lie between.", "The hybrid's gaps of these glasses can miss those of real films by about 2 eV either way. Silica's is 9.9 eV against a measured 8.9 (Afanas'ev and Stesmans, 2000)."], "against_photoemission": "This very pair wasn't compared. In the check's Lu₂O₃ on Si, the insulator's conduction edge over the channel's valence edge is 0.32 eV below one group's measured value, and the barrier for holes is 0.57 eV above what follows from that group's gap of the insulator. This design may miss by another amount.", "this_stack": {"electron_barrier_ev": 1.044, "hole_barrier_ev": 3.634, "r2scan_gap_at_one_k_point_ev": 1.209}, "mean_of_all_stacks": {"electron_barrier_ev": 1.542, "hole_barrier_ev": 3.132, "percent_with_a_gap": 100.0}, "partly_crystallised": false, "strongest_bragg_peak_of_the_cations": 0.268, "mean_atom_of_the_channel_faces": {"bonds_to_insulator_anions": 2.0, "bonds_to_insulator_cations": 0.0, "bonds_along_the_face": 0.0, "share_with_under_four_bonds": 0.0}, "largest_force_left_ev_angstrom": 0.07, "quench_ps": 14.1, "structure_from_learned_potential": {"lattice_angstrom": [[10.88, 0.0, 0.0], [0.0, 10.88, 0.0], [0.0, 0.0, 29.746]], "sites_fractional": [["Si", 0.9889, 0.9763, 0.4669], ["Si", 0.2765, 0.273, 0.4546], ["Si", 0.9695, 0.4684, 0.466], ["Si", 0.2702, 0.7714, 0.4539], ["Si", 0.48, 0.9686, 0.4504], ["Si", 0.7549, 0.2681, 0.4577], ["Si", 0.4806, 0.4829, 0.4574], ["Si", 0.7705, 0.7769, 0.4565], ["Si", 0.122, 0.3784, 0.4152], ["Si", 0.3774, 0.1252, 0.4101], ["Si", 0.1253, 0.8819, 0.4129], ["Si", 0.3747, 0.6243, 0.4112], ["Si", 0.6236, 0.3785, 0.4104], ["Si", 0.8774, 0.1225, 0.4183], ["Si", 0.6292, 0.8711, 0.4071], ["Si", 0.8775, 0.6221, 0.4166], ["Si", 0.9996, 0.2482, 0.3689], ["Si", 0.2484, 0.0028, 0.3655], ["Si", 0.0011, 0.7486, 0.3682], ["Si", 0.2455, 0.5006, 0.3667], ["Si", 0.5025, 0.2497, 0.3651], ["Si", 0.7543, 0.0051, 0.3665], ["Si", 0.5005, 0.7457, 0.3645], ["Si", 0.7522, 0.5041, 0.3668], ["Si", 0.125, 0.125, 0.32], ["Si", 0.375, 0.375, 0.32], ["Si", 0.125, 0.625, 0.32], ["Si", 0.375, 0.875, 0.32], ["Si", 0.625, 0.125, 0.32], ["Si", 0.875, 0.375, 0.32], ["Si", 0.625, 0.625, 0.32], ["Si", 0.875, 0.875, 0.32], ["Si", 0.0, 0.0, 0.2743], ["Si", 0.25, 0.25, 0.2743], ["Si", 0.0, 0.5, 0.2743], ["Si", 0.25, 0.75, 0.2743], ["Si", 0.5, 0.0, 0.2743], ["Si", 0.75, 0.25, 0.2743], ["Si", 0.5, 0.5, 0.2743], ["Si", 0.75, 0.75, 0.2743], ["Si", 0.125, 0.375, 0.2286], ["Si", 0.375, 0.125, 0.2286], ["Si", 0.125, 0.875, 0.2286], ["Si", 0.375, 0.625, 0.2286], ["Si", 0.625, 0.375, 0.2286], ["Si", 0.875, 0.125, 0.2286], ["Si", 0.625, 0.875, 0.2286], ["Si", 0.875, 0.625, 0.2286], ["Si", 0.0, 0.25, 0.1829], ["Si", 0.25, 0.0, 0.1829], ["Si", 0.0, 0.75, 0.1829], ["Si", 0.25, 0.5, 0.1829], ["Si", 0.5, 0.25, 0.1829], ["Si", 0.75, 0.0, 0.1829], ["Si", 0.5, 0.75, 0.1829], ["Si", 0.75, 0.5, 0.1829], ["Si", 0.125, 0.125, 0.1372], ["Si", 0.375, 0.375, 0.1372], ["Si", 0.125, 0.625, 0.1372], ["Si", 0.375, 0.875, 0.1372], ["Si", 0.625, 0.125, 0.1372], ["Si", 0.875, 0.375, 0.1372], ["Si", 0.625, 0.625, 0.1372], ["Si", 0.875, 0.875, 0.1372], ["Si", 0.9973, 0.0028, 0.0912], ["Si", 0.2486, 0.2526, 0.0868], ["Si", 0.0021, 0.4953, 0.091], ["Si", 0.252, 0.7498, 0.0934], ["Si", 0.4941, 0.0084, 0.0902], ["Si", 0.7487, 0.2511, 0.0925], ["Si", 0.4982, 0.5024, 0.0894], ["Si", 0.7474, 0.7518, 0.0907], ["Si", 0.1186, 0.3744, 0.0389], ["Si", 0.3765, 0.1324, 0.038], ["Si", 0.127, 0.8745, 0.0496], ["Si", 0.372, 0.6318, 0.0442], ["Si", 0.6344, 0.3817, 0.0456], ["Si", 0.8678, 0.1257, 0.0454], ["Si", 0.6197, 0.8809, 0.0465], ["Si", 0.8759, 0.6232, 0.0479], ["Si", 0.9634, 0.2619, 0.9949], ["Si", 0.2613, 0.9725, 0.9999], ["Si", 0.0108, 0.7395, 0.0053], ["Si", 0.2183, 0.5388, 0.9988], ["Si", 0.5398, 0.2452, 0.9961], ["Si", 0.7231, 0.0181, 0.9989], ["Si", 0.4811, 0.7795, 0.9994], ["Si", 0.7768, 0.4886, 0.9978], ["Lu", 0.6072, 0.3738, 0.7412], ["O", 0.9893, 0.7555, 0.597], ["O", 0.7956, 0.3461, 0.5866], ["Lu", 0.7039, 0.5877, 0.6562], ["Lu", 0.1139, 0.6262, 0.7637], ["Lu", 0.267, 0.3887, 0.7243], ["O", 0.7562, 0.9622, 0.948], ["O", 0.74, 0.777, 0.6701], ["O", 0.577, 0.7309, 0.7749], ["O", 0.811, 0.0825, 0.5687], ["Lu", 0.6664, 0.4543, 0.8888], ["O", 0.1316, 0.9444, 0.7758], ["O", 0.0958, 0.7539, 0.8219], ["O", 0.4528, 0.1237, 0.8878], ["O", 0.2071, 0.7183, 0.4986], ["O", 0.6379, 0.0872, 0.8189], ["O", 0.6072, 0.4684, 0.8094], ["Lu", 0.4216, 0.2181, 0.6203], ["O", 0.8597, 0.3682, 0.4742], ["O", 0.7808, 0.2897, 0.7646], ["Lu", 0.1712, 0.1144, 0.5534], ["Lu", 0.7446, 0.6203, 0.789], ["O", 0.0332, 0.9943, 0.5199], ["Lu", 0.3604, 0.5557, 0.6168], ["O", 0.1671, 0.5487, 0.6975], ["O", 0.9353, 0.2594, 0.6536], ["Hf", 0.1128, 0.1786, 0.6594], ["Hf", 0.645, 0.0758, 0.5449], ["O", 0.9092, 0.8059, 0.8805], ["O", 0.998, 0.2581, 0.8219], ["Lu", 0.3516, 0.8894, 0.6181], ["O", 0.214, 0.4665, 0.7906], ["O", 0.8455, 0.0403, 0.8666], ["Hf", 0.7576, 0.2091, 0.6316], ["O", 0.3714, 0.3568, 0.8421], ["Hf", 0.6267, 0.9037, 0.7965], ["O", 0.8076, 0.8282, 0.7881], ["O", 0.5529, 0.7469, 0.9524], ["O", 0.7371, 0.5267, 0.7258], ["O", 0.6529, 0.577, 0.5864], ["O", 0.6536, 0.9645, 0.7301], ["Lu", 0.8889, 0.3847, 0.7124], ["Lu", 0.4546, 0.7497, 0.8887], ["O", 0.2779, 0.0321, 0.6859], ["O", 0.9778, 0.1721, 0.9527], ["O", 0.2398, 0.1628, 0.8144], ["O", 0.7227, 0.2674, 0.8733], ["Hf", 0.1562, 0.3426, 0.8443], ["O", 0.5308, 0.3246, 0.9499], ["O", 0.0115, 0.7736, 0.7076], ["O", 0.4417, 0.3976, 0.5903], ["O", 0.2162, 0.2087, 0.497], ["O", 0.5371, 0.5336, 0.5048], ["Lu", 0.3725, 0.3768, 0.9155], ["Hf", 0.0611, 0.657, 0.6529], ["O", 0.3812, 0.374, 0.4704], ["Lu", 0.0821, 0.1364, 0.771], ["O", 0.7755, 0.6028, 0.8646], ["O", 0.5997, 0.9154, 0.5871], ["O", 0.457, 0.2361, 0.7478], ["Hf", 0.267, 0.8505, 0.8118], ["Lu", 0.567, 0.7068, 0.5465], ["O", 0.3802, 0.8668, 0.4698], ["O", 0.6157, 0.8515, 0.8669], ["O", 0.8821, 0.8709, 0.4716], ["Lu", 0.0863, 0.6605, 0.5452], ["O", 0.9336, 0.8081, 0.9662], ["Lu", 0.7535, 0.7555, 0.9219], ["O", 0.2903, 0.5054, 0.9541], ["Hf", 0.4234, 0.5162, 0.8155], ["Hf", 0.96, 0.9126, 0.8286], ["O", 0.1785, 0.0063, 0.9563], ["Lu", 0.8595, 0.9273, 0.721], ["Lu", 0.9795, 0.4001, 0.595], ["O", 0.3417, 0.0676, 0.585], ["O", 0.5989, 0.2099, 0.5858], ["Lu", 0.4495, 0.6998, 0.722], ["O", 0.5608, 0.106, 0.6598], ["O", 0.7335, 0.5555, 0.9512], ["O", 0.0882, 0.2848, 0.7225], ["O", 0.085, 0.9948, 0.8675], ["O", 0.2168, 0.2643, 0.9015], ["O", 0.1114, 0.6403, 0.9851], ["O", 0.6284, 0.1276, 0.979], ["Lu", 0.4577, 0.0525, 0.7186], ["O", 0.7072, 0.7461, 0.5032], ["O", 0.704, 0.334, 0.6762], ["Lu", 0.9688, 0.9898, 0.9285], ["O", 0.9022, 0.0489, 0.7811], ["O", 0.0347, 0.0379, 0.7035], ["O", 0.941, 0.5686, 0.7876], ["O", 0.3259, 0.8903, 0.8731], ["O", 0.3925, 0.7231, 0.5823], ["O", 0.2681, 0.7699, 0.745], ["Lu", 0.6477, 0.0821, 0.8953], ["Lu", 0.9352, 0.9477, 0.5916], ["O", 0.4302, 0.9602, 0.7862], ["O", 0.149, 0.558, 0.6011], ["O", 0.0879, 0.4802, 0.8762], ["O", 0.0911, 0.0286, 0.6156], ["O", 0.809, 0.0181, 0.6531], ["O", 0.4698, 0.8667, 0.6761], ["O", 0.0035, 0.5031, 0.519], ["O", 0.677, 0.2331, 0.503], ["O", 0.55, 0.0085, 0.4954], ["O", 0.3704, 0.8753, 0.9825], ["Hf", 0.1635, 0.8973, 0.707], ["O", 0.4999, 0.5937, 0.6655], ["Lu", 0.2544, 0.072, 0.8945], ["Lu", 0.9754, 0.6207, 0.8578], ["Lu", 0.437, 0.1702, 0.818], ["O", 0.8695, 0.3763, 0.982], ["O", 0.358, 0.6885, 0.8254], ["O", 0.209, 0.7877, 0.6522], ["Lu", 0.6182, 0.4001, 0.5552], ["Hf", 0.8187, 0.1919, 0.8212], ["O", 0.4308, 0.5031, 0.7467], ["Hf", 0.6406, 0.9248, 0.654], ["O", 0.9227, 0.5252, 0.6534], ["O", 0.2784, 0.2788, 0.6646], ["O", 0.486, 0.5435, 0.8837], ["O", 0.1151, 0.2618, 0.5953]]}, "structure_after_r2scan": {"lattice_angstrom": [[10.88, 0.0, 0.0], [0.0, 10.88, 0.0], [0.0, 0.0, 29.746]], "sites_fractional": [["Si", 0.9896, 0.9722, 0.4659], ["Si", 0.2747, 0.2727, 0.4542], ["Si", 0.9692, 0.4662, 0.4651], ["Si", 0.2717, 0.7694, 0.4531], ["Si", 0.4787, 0.9704, 0.4493], ["Si", 0.7566, 0.2647, 0.4572], ["Si", 0.4821, 0.4779, 0.4574], ["Si", 0.7684, 0.7777, 0.4559], ["Si", 0.1213, 0.3778, 0.4149], ["Si", 0.3758, 0.126, 0.4098], ["Si", 0.125, 0.8781, 0.4125], ["Si", 0.3777, 0.6222, 0.4116], ["Si", 0.6238, 0.3749, 0.4104], ["Si", 0.8795, 0.1205, 0.4184], ["Si", 0.6286, 0.8728, 0.4068], ["Si", 0.8763, 0.6217, 0.4172], ["Si", 0.9996, 0.2478, 0.3684], ["Si", 0.2478, 0.0018, 0.3654], ["Si", 0.9996, 0.7473, 0.3678], ["Si", 0.2464, 0.5005, 0.3666], ["Si", 0.5014, 0.249, 0.3646], ["Si", 0.7549, 0.005, 0.3661], ["Si", 0.5007, 0.7457, 0.3644], ["Si", 0.7515, 0.5028, 0.3669], ["Si", 0.125, 0.125, 0.32], ["Si", 0.375, 0.375, 0.32], ["Si", 0.125, 0.625, 0.32], ["Si", 0.375, 0.875, 0.32], ["Si", 0.625, 0.125, 0.32], ["Si", 0.875, 0.375, 0.32], ["Si", 0.625, 0.625, 0.32], ["Si", 0.875, 0.875, 0.32], ["Si", 0.0, 0.0, 0.2743], ["Si", 0.25, 0.25, 0.2743], ["Si", 0.0, 0.5, 0.2743], ["Si", 0.25, 0.75, 0.2743], ["Si", 0.5, 0.0, 0.2743], ["Si", 0.75, 0.25, 0.2743], ["Si", 0.5, 0.5, 0.2743], ["Si", 0.75, 0.75, 0.2743], ["Si", 0.125, 0.375, 0.2286], ["Si", 0.375, 0.125, 0.2286], ["Si", 0.125, 0.875, 0.2286], ["Si", 0.375, 0.625, 0.2286], ["Si", 0.625, 0.375, 0.2286], ["Si", 0.875, 0.125, 0.2286], ["Si", 0.625, 0.875, 0.2286], ["Si", 0.875, 0.625, 0.2286], ["Si", 0.0, 0.25, 0.1829], ["Si", 0.25, 0.0, 0.1829], ["Si", 0.0, 0.75, 0.1829], ["Si", 0.25, 0.5, 0.1829], ["Si", 0.5, 0.25, 0.1829], ["Si", 0.75, 0.0, 0.1829], ["Si", 0.5, 0.75, 0.1829], ["Si", 0.75, 0.5, 0.1829], ["Si", 0.125, 0.125, 0.1372], ["Si", 0.375, 0.375, 0.1372], ["Si", 0.125, 0.625, 0.1372], ["Si", 0.375, 0.875, 0.1372], ["Si", 0.625, 0.125, 0.1372], ["Si", 0.875, 0.375, 0.1372], ["Si", 0.625, 0.625, 0.1372], ["Si", 0.875, 0.875, 0.1372], ["Si", 0.9981, 0.0017, 0.0915], ["Si", 0.2493, 0.2517, 0.087], ["Si", 0.003, 0.4937, 0.0911], ["Si", 0.253, 0.7487, 0.0935], ["Si", 0.4956, 0.007, 0.0903], ["Si", 0.7491, 0.25, 0.0923], ["Si", 0.4994, 0.5006, 0.0898], ["Si", 0.7488, 0.75, 0.0912], ["Si", 0.1194, 0.3721, 0.0388], ["Si", 0.3764, 0.1296, 0.038], ["Si", 0.1261, 0.8723, 0.0498], ["Si", 0.3737, 0.6293, 0.0447], ["Si", 0.633, 0.3787, 0.045], ["Si", 0.8686, 0.123, 0.0456], ["Si", 0.6213, 0.878, 0.0469], ["Si", 0.8754, 0.6206, 0.0482], ["Si", 0.9646, 0.2581, 0.9955], ["Si", 0.2626, 0.9681, 0.0008], ["Si", 0.0124, 0.735, 0.0059], ["Si", 0.2203, 0.537, 0.9998], ["Si", 0.54, 0.2392, 0.996], ["Si", 0.7247, 0.0143, 0.9995], ["Si", 0.4826, 0.7764, 0.0003], ["Si", 0.7781, 0.4834, 0.9983], ["Lu", 0.6169, 0.3613, 0.7409], ["O", 0.9967, 0.7447, 0.5973], ["O", 0.8059, 0.3337, 0.5864], ["Lu", 0.7148, 0.5754, 0.6556], ["Lu", 0.1243, 0.6144, 0.7629], ["Lu", 0.2774, 0.3744, 0.7241], ["O", 0.761, 0.9567, 0.9489], ["O", 0.7492, 0.7648, 0.6693], ["O", 0.5858, 0.7181, 0.7741], ["O", 0.8141, 0.0691, 0.5684], ["Lu", 0.6732, 0.4436, 0.8889], ["O", 0.1465, 0.9348, 0.7749], ["O", 0.1048, 0.7433, 0.8211], ["O", 0.4609, 0.1052, 0.8863], ["O", 0.2139, 0.7169, 0.4991], ["O", 0.6474, 0.075, 0.818], ["O", 0.6167, 0.4568, 0.8094], ["Lu", 0.4304, 0.2051, 0.6202], ["O", 0.8579, 0.3678, 0.4745], ["O", 0.7892, 0.2773, 0.7645], ["Lu", 0.1789, 0.1053, 0.5521], ["Lu", 0.7547, 0.6087, 0.789], ["O", 0.0379, 0.9878, 0.519], ["Lu", 0.3654, 0.5412, 0.6176], ["O", 0.1814, 0.5368, 0.6962], ["O", 0.943, 0.2453, 0.6539], ["Hf", 0.1201, 0.1659, 0.6588], ["Hf", 0.6479, 0.0657, 0.5441], ["O", 0.9158, 0.7929, 0.8802], ["O", 0.005, 0.2463, 0.8223], ["Lu", 0.3622, 0.8768, 0.617], ["O", 0.2216, 0.4524, 0.7894], ["O", 0.8531, 0.0295, 0.8672], ["Hf", 0.7667, 0.1961, 0.6308], ["O", 0.3818, 0.3463, 0.8416], ["Hf", 0.635, 0.8909, 0.7965], ["O", 0.8153, 0.8156, 0.7881], ["O", 0.556, 0.7436, 0.9533], ["O", 0.7468, 0.5143, 0.7256], ["O", 0.6688, 0.5652, 0.5855], ["O", 0.662, 0.9511, 0.7298], ["Lu", 0.8973, 0.3706, 0.7116], ["Lu", 0.4612, 0.7405, 0.8894], ["O", 0.2878, 0.0194, 0.6854], ["O", 0.981, 0.1691, 0.9527], ["O", 0.2479, 0.153, 0.8141], ["O", 0.7281, 0.2562, 0.8727], ["Hf", 0.1649, 0.3297, 0.8434], ["O", 0.5292, 0.3171, 0.949], ["O", 0.0218, 0.7593, 0.708], ["O", 0.4531, 0.3872, 0.5915], ["O", 0.2148, 0.2102, 0.4975], ["O", 0.5425, 0.5236, 0.5053], ["Lu", 0.3735, 0.3783, 0.9156], ["Hf", 0.0703, 0.6459, 0.6526], ["O", 0.3787, 0.3738, 0.4712], ["Lu", 0.0891, 0.1241, 0.7711], ["O", 0.7864, 0.5875, 0.8641], ["O", 0.5996, 0.905, 0.5875], ["O", 0.4658, 0.2242, 0.7472], ["Hf", 0.2781, 0.8387, 0.8109], ["Lu", 0.5726, 0.6922, 0.5473], ["O", 0.3775, 0.8698, 0.4681], ["O", 0.6235, 0.8389, 0.8666], ["O", 0.8793, 0.8713, 0.4727], ["Lu", 0.0948, 0.6521, 0.5448], ["O", 0.9358, 0.8023, 0.9658], ["Lu", 0.7611, 0.7479, 0.9232], ["O", 0.2935, 0.5067, 0.9546], ["Hf", 0.4342, 0.5052, 0.815], ["Hf", 0.9674, 0.9006, 0.8296], ["O", 0.1814, 0.9998, 0.956], ["Lu", 0.8678, 0.9133, 0.7203], ["Lu", 0.9887, 0.3915, 0.5936], ["O", 0.3489, 0.0577, 0.5846], ["O", 0.6073, 0.1992, 0.5859], ["Lu", 0.4586, 0.6868, 0.7213], ["O", 0.569, 0.0931, 0.6597], ["O", 0.7363, 0.5505, 0.9511], ["O", 0.0971, 0.2716, 0.7223], ["O", 0.091, 0.9866, 0.8676], ["O", 0.2259, 0.2544, 0.901], ["O", 0.1131, 0.6371, 0.9851], ["O", 0.6296, 0.1224, 0.9784], ["Lu", 0.4671, 0.0394, 0.7186], ["O", 0.7012, 0.7507, 0.5026], ["O", 0.7124, 0.3215, 0.6757], ["Lu", 0.9748, 0.9859, 0.9295], ["O", 0.9105, 0.0358, 0.7811], ["O", 0.042, 0.0242, 0.703], ["O", 0.9517, 0.557, 0.7875], ["O", 0.3304, 0.8781, 0.8727], ["O", 0.3979, 0.707, 0.5827], ["O", 0.278, 0.7566, 0.744], ["Lu", 0.6544, 0.0711, 0.8955], ["Lu", 0.9432, 0.9364, 0.5896], ["O", 0.4396, 0.9486, 0.786], ["O", 0.1548, 0.5452, 0.6006], ["O", 0.1064, 0.4727, 0.8749], ["O", 0.098, 0.0168, 0.6147], ["O", 0.8162, 0.0062, 0.6528], ["O", 0.4782, 0.8528, 0.6759], ["O", 0.0075, 0.4965, 0.5186], ["O", 0.6827, 0.2265, 0.5034], ["O", 0.544, 0.0127, 0.4953], ["O", 0.3719, 0.8716, 0.983], ["Hf", 0.1727, 0.8855, 0.7065], ["O", 0.5105, 0.5814, 0.6647], ["Lu", 0.262, 0.0608, 0.8944], ["Lu", 0.9862, 0.6089, 0.8576], ["Lu", 0.4455, 0.1596, 0.818], ["O", 0.8705, 0.3721, 0.9816], ["O", 0.3669, 0.6765, 0.8243], ["O", 0.217, 0.7763, 0.6512], ["Lu", 0.6287, 0.3882, 0.5545], ["Hf", 0.8255, 0.1791, 0.8211], ["O", 0.441, 0.4894, 0.7461], ["Hf", 0.6482, 0.9118, 0.6534], ["O", 0.9318, 0.513, 0.6534], ["O", 0.286, 0.2669, 0.6639], ["O", 0.4935, 0.5349, 0.8835], ["O", 0.1211, 0.2507, 0.5951]]}, "definitions": "The barrier for holes is the channel's valence edge less the insulator's, and that for electrons is the insulator's conduction edge less the channel's. By our own rule, the glass's valence edge passes over one filled level for every 20 anions, which in oxides usually puts it 0.2 to 0.7 eV under the highest, and with nitrogen can put it further. Its conduction edge passes over up to as many empty levels that are spread over fewer than ten atoms.", "run_times": ["r²SCAN and HSE06 on the channel's crystal in our DFT code (8 atoms): 26 s on 16 vCPUs (Intel Xeon).", "melt, quench and vibrations of the glass with PET-MAD, 6 runs (98 atoms): 1,496 to 2,487 s each on 4 vCPUs (AMD EPYC, Intel Xeon).", "r²SCAN relaxation of the glass in our DFT code, 6 runs (98 atoms): 164 to 827 s each on 16 vCPUs (AMD EPYC, Intel Xeon).", "levels of the glass in our DFT code, once with HSE06 and twice with dielectric-dependent PBE0, 6 runs (98 atoms): 479 to 1,295 s each on 16 vCPUs (AMD EPYC, Intel Xeon).", "melt and quench of the insulator on the channel with PET-MAD, 10 runs (210 atoms): 460 to 1,315 s each on 16 vCPUs (AMD EPYC, Intel Xeon).", "r²SCAN relaxation of the stack in our DFT code, 10 runs (210 atoms): 131 to 316 s each on 16 vCPUs (AMD EPYC, Intel Xeon)."]}